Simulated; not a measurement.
{"compound": "Ga(py)Cl2H", "formula": "C5H6Cl2GaN", "g_per_mol": 220.7, "ligands_with_charges_guessed_from_their_bond_lengths": {"py": "c1ccncc1, bound by 1 N", "Cl": "[Cl-], bound by 1 Cl", "H": "[H-], bound by 1 H"}, "crystal": "The start is a measured structure (at 143 K, Nogai et al., 2003, doi:10.1039/b305792e; COD 7013233). As it's used here, it's in P-1 and is made of molecules, with 4 C5H6Cl2GaN in a primitive cell.", "method": "Plane-wave PAW DFT in VASP 6.6.1, at 520 eV, without spin–orbit coupling. rev-vdW-DF2 relaxed the crystal, with its cell and in its starting symmetry unless a mode at Γ proved clearly unstable, and the free molecule. r²SCAN-D4, r²SCAN+rVV10 and, in all but the dearest crystals, PBE0-D4 are single points on those structures. The compound is taken to stay this crystal and to evaporate whole: melting, other crystal forms, the loss of a ligand and decomposition weren't calculated, so a value doesn't show that it can be sublimed. Each molecule is in a cube that keeps it over 9 Å from its images, with a dipole correction. The crystal's k-mesh is 2×2×2 for its energies, in a primitive cell of 7.9×8.5×13.4 Å. PBE0's exact exchange is cut off at 7 Å in both phases. No larger or smaller molecule was tried in the vapour. Its vibrations weren't calculated, so it has no vapour pressure, and the crystal's stability is untested.", "known_errors": ["In a check against measurements, rev-vdW-DF2 met our marks for enthalpies and temperatures, but missed our mark for changes between like compounds. They're mostly halides, carbonyls, cyclopentadienyls and β-diketonates, with no amide or alkoxide. Some vibrations, single points and gases' shapes were redone after its first scores.", "On 69 measured crystals the enthalpy's mean error was 13% in rev-vdW-DF2, 13% in r²SCAN-D4, 19% in r²SCAN+rVV10 and 11% in PBE0-D4, with biases of +8%, +3%, +17% and +3%. Part of that is the measurements', as two of one compound differ by 13% on average, in the 39 that have several. In rev-vdW-DF2 the change between 92 like pairs was off by 14 kJ/mol (81% of its mean size), with the right sign in 40 of the 53 changes of 10 kJ/mol or more.", "On 29, the kelvins at which a measured pressure is reached were off by 8%, 12%, 8% and 12%, in that order of methods, and the pressures by a mean 1.0, 1.6, 1.0 and 1.7 powers of ten. For the 16 metal-organics, hypothetical packings included, log10 of the calculated pressure over the measured one averaged +1.2, +1.9, +0.1 and +2.4, and 9 M(acac)3's entropies of sublimation were 12 to 20% too high, which r²SCAN+rVV10's high enthalpies offset.", "Hypothetical packings were off by 24% in 25 enthalpies and 15% in 6 temperatures, in rev-vdW-DF2. The worst temperature, ZrBr4's, was off by -44%.", "A second DFT program, our DFT code, repeated 44 early crystals' static energies on the same structures. It differed by a mean 1.5% in r²SCAN+rVV10, but was always lower in rev-vdW-DF2: by 4 to 7% for compounds with carbon, and by up to 18% for halides.", "In small crystals, 680 eV (six tested) or finer grids (five) moved the static energies by 0.6% at most. Another 3 Å on the least vacuum and the mesh's least repeat (eleven) moved them by up to 0.3%, or 2% in SbI3. A larger cell for the vibrations moved six crystals' entropies by up to 1.6%, and their lowest optical modes by up to 7%, but in 39 whose first cell had forces of over 0.04 eV/Å it moved the entropy by up to 6%, and in 17 of those a low mode by 10 to 58%. ", "For a random 30 early molecules of over 35 atoms, a longer search of the gas's shapes, from another seed, gained at most 0.6 kJ/mol (0.3% of the static energy). "], "spin": {"net_unpaired_electrons": "0", "about": "No other spin of the crystal's own molecule was calculated."}, "sublimation": [{"change": "Ga(py)Cl2H, crystal → Ga(py)Cl2H, gas", "static_energy_kJ_per_mol": {"rev-vdW-DF2": 107.9, "r²SCAN-D4": 108.0, "r²SCAN+rVV10": 113.6, "PBE0-D4": 115.5, "range": "7.6 kJ/mol, 7% of their mean size"}, "enthalpy_at_298_K_kJ_per_mol_guessed_as_2RT_less": {"rev-vdW-DF2": 102.9, "r²SCAN-D4": 103.1, "r²SCAN+rVV10": 108.6, "PBE0-D4": 110.5, "range": "7.6 kJ/mol, 7% of their mean size"}}], "parts_of_the_first_static_energy_kJ_per_mol": {"parting_the_rigid_molecules_in_rev-vdW-DF2": 115.6, "their_relaxing_in_the_gas_in_rev-vdW-DF2": -7.7, "the_D4_term_of_r²SCAN-D4": 47.1, "the_D4_term_of_PBE0-D4": 89.4}, "in_rev-vdW-DF2": {"mean_bonds_Å": {"measured": {"Ga–Cl": 2.189, "Ga–N": 2.0}, "relaxed_crystal": {"Ga–Cl": 2.216, "Ga–N": 2.014}, "gas": {"Ga–Cl": 2.19, "Ga–N": 2.083}}, "crystal": {"density_g_per_cm3": 1.872, "short_contacts_between_molecules_Å": {"Cl···H": 2.7, "C···C": 3.36, "Cl···C": 3.41, "Ga···Ga": 4.05}, "space_group": "P-1", "hall_symbol": "-P 1", "cell_Å_and_degrees": [7.913, 8.45, 13.379, 87.154, 74.739, 65.439], "fractional_sites": "Ga 0.6065 0.0292 0.3487; Ga 0.1132 0.3791 0.2285; Cl 0.5210 0.3032 0.4014; Cl 0.6543 0.0182 0.1780; Cl 0.1318 0.2280 0.0919; Cl 0.8064 0.5606 0.2888; N 0.8742 0.9164 0.3676; N 0.2356 0.5378 0.1598; C 0.2421 0.7672 0.3949; C 0.0980 0.7221 0.4557; C 0.1982 0.8893 0.3208; C 0.9150 0.7987 0.4397; C 0.0123 0.9618 0.3091; C 0.4073 0.7467 0.0543; C 0.2236 0.7717 0.0499; C 0.5033 0.6152 0.1127; C 0.1414 0.6652 0.1035; C 0.4134 0.5125 0.1647; H 0.3873 0.7073 0.4057; H 0.1279 0.6276 0.5146; H 0.3068 0.9279 0.2716; H 0.7975 0.7661 0.4836; H 0.9705 0.0569 0.2517; H 0.4800 0.9406 0.4111; H 0.4752 0.8288 0.0128; H 0.1449 0.8717 0.0042; H 0.6462 0.5920 0.1193; H 0.9979 0.6802 0.1028; H 0.4822 0.4084 0.2118; H 0.2108 0.2742 0.3112"}, "gas": {"Ga(py)Cl2H": {"search": "The learned potential OrbMol-v2 relaxed 16 shaken starts, with any groups turned, and no other isomer tried. DFT relaxed the shape that it has in the crystal's start, and the potential's lowest. The second ended lower, by 1.3 kJ/mol.", "ligand_atoms_at_bonding_distance": "Ga has 2 Cl and 1 H and 1 N", "dipole_D": 8.5, "structure_Å": "Ga -0.528 0.942 -0.456; Cl 1.321 1.471 -1.503; Cl -1.829 -0.360 -1.641; N 0.227 -0.457 0.890; C 1.200 -2.271 2.747; C -0.086 -2.413 2.227; C 1.990 -1.206 2.318; C -0.541 -1.486 1.297; C 1.471 -0.316 1.385; H 1.584 -2.986 3.477; H -0.734 -3.234 2.531; H 3.003 -1.062 2.694; H -1.528 -1.555 0.836; H 2.047 0.524 0.993; H -1.209 2.051 0.385"}}}, "run_times": ["r²SCAN single point on a molecule, to choose its spin, in VASP (15 atoms): 48 s on 16 vCPUs (Intel Xeon).", "rev-vdW-DF2 relaxation of a crystal and its cell in VASP (60 atoms): 579 s on 16 vCPUs (AMD EPYC).", "single points on a crystal, up to r²SCAN+rVV10, in VASP (60 atoms): 365 s on 16 vCPUs (AMD EPYC).", "single points on a crystal, up to PBE0, in VASP (60 atoms): 3,965 s on 16 vCPUs (Intel Xeon).", "rev-vdW-DF2 single point on a molecule in its crystal's shape, in VASP, 2 runs (15 atoms): 61 to 138 s each on 16 vCPUs (AMD EPYC, Intel Xeon).", "a search of a molecule's shapes, with the learned potential OrbMol-v2 (15 atoms): 18 s on 8 vCPUs (AMD EPYC).", "rev-vdW-DF2 relaxation of a molecule in VASP, 2 runs (15 atoms): 244 to 278 s each on 16 vCPUs (AMD EPYC, Intel Xeon).", "single points on a molecule, up to r²SCAN+rVV10, in VASP (15 atoms): 200 s on 16 vCPUs (Intel Xeon).", "single points on a molecule, up to PBE0, in VASP (15 atoms): 96 s on 16 vCPUs (AMD EPYC)."]}